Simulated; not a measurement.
{"formula": "ScU3O10", "space_group": "P-1", "property": "Bader charges", "method": {"name": "r²SCAN+U (U = 1 eV on uranium), with Bader's analysis of the density", "program": "our DFT code", "known_error": "In our tests on over 100 crystals, our DFT code's and VASP's mean charges of an element differed by 0.01 e in the median, and by about 0.3 e at most, in perchlorates, where our DFT code's match a calculation with all the electrons."}, "notes": ["Sites are numbered by element in the order of the structure's list, and are given only where an element's atoms differ by 0.05 e or more.", "A Bader charge is not an oxidation state: in a salt it's usually smaller, and in an alloy it also counts how the atoms share the space.", "Our own script averages the atoms' charges, and gives any maximum of the density on a bond between two like atoms of a non-metal or metalloid to those atoms.", "The values leave out spin–orbit coupling.", "The remaining notes are on the crystal's structure and ground state.", "The ground state's moments on uranium are the spins alone, without the orbital moments that spin–orbit coupling brings. The real moments on uranium, and their order, may be quite different, or they may vanish.", "In our tests on UO₂, CeO₂ and CeF₃, the gap in r²SCAN+U was about 1 to 3 eV too narrow (against the measured gaps in Chen and Kaltsoyannis, J. Phys. Chem. C 126, 11426, 2022; Lukens et al., Chemical Science, 2023; and Itoh et al., Journal of Luminescence, 2009).", "With spin–orbit coupling a gap in r²SCAN+U is usually too narrow, so it needn't be nearer the real one than the gap without.", "r²SCAN+U can choose the wrong magnetic order, or give one to a crystal that really has none."], "caution": "The crystal's structure or ground state is in some doubt; see the notes after the results.", "values": {"mean_charges_e": {"Sc": 2.16, "U": 3.02, "O": -1.12}, "charges_of_unlike_sites_e": {"U1": 2.89, "U2": 3.09, "O1": -1.2, "O2": -1.03, "O3": -1.02, "O4": -1.19, "O5": -1.16}, "mean_basin_volumes_Å3": {"Sc": 8.5, "U": 15.0, "O": 15.6}}, "structure": {"cell": {"a": 5.56, "b": 5.631, "c": 7.682, "alpha": 70.46, "beta": 70.75, "gamma": 72.84}, "sites": [["Sc", "1a", 0, 0, 0], ["U", "1b", 0, 0, 0.5], ["U", "2i", 0.4688, 0.5471, 0.2339], ["O", "2i", 0.1064, 0.8988, 0.2484], ["O", "2i", 0.2325, 0.327, 0.3494], ["O", "2i", 0.2942, 0.2373, 0.868], ["O", "2i", 0.3056, 0.6867, 0.9599], ["O", "2i", 0.3228, 0.7057, 0.5372]], "relaxed_in": "r²SCAN+U (U = 1 eV on uranium)", "starting_structure": "a guess, made by putting other elements into another crystal's structure, and relaxing or resizing it with learned potentials"}, "ground_state": {"method": "r²SCAN+U", "program": "our DFT code", "energy_above_hull_meV_per_atom": 0, "magnetic_order": "antiferromagnetic", "kind_of_order_is_decided_in_this_method": false}, "notes_on_the_results": {"notes": ["The remaining notes are on the crystal's structure and ground state.", "The magnetic order is undecided, since the lowest states are too close to rank with confidence."]}, "run_times": {"this_property": ["Our DFT code, r²SCAN+U single point with Bader charges (28 atoms, 96 k-points, spin-polarised): 2.9 min on 16 vCPUs (AMD EPYC)."]}}